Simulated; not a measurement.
{"material": "amorphous Hf₇₁Si₂₉ oxide", "family": "amorphous high-κ oxides", "design": {"base": "Hf", "second": "Si", "second_percent": 29, "third": null, "third_percent": 0, "fourth": null, "fourth_percent": 0, "nitrogen": 0}, "nominal_atomic_percent": {"Hf": 23.67, "O": 66.67, "Si": 9.67}, "method": "One cell of this glass, which learned potentials quenched from the melt and DFT then relaxed. One cell's values scatter about the glass's. Springs kept the hot anions from pairing. So fast a quench leaves more disorder than a real glass has, and the composition may really crystallise or unmix. VASP then calculated the cells in r²SCAN+rVV10 at one k-point, without spin. A cell counts as relaxed if no force is over 0.15 eV/Å. A learned potential proposes how the ions follow a strain or a field, and directions in which it slides are pinned. That can leave one cell's modulus a fifth too high. The moduli are Voigt's averages, an upper bound. Neighbours are counted within 1.32 times the cation's usual distance to its three nearest anions, and their means are over the cations. The mean bond length averages each kind of bond's median. The formation energy is from the elements' crystals and molecules, whose runs had their own cutoff and k-meshes, with no correction. The electrons' responses are plain r²SCAN's. The spectrum is of independent electrons on a finer mesh, with the empty bands raised by HSE06's shift. Tauc's line is fitted where α is 30,000 to 200,000 per cm, and no gap is given where it ends well below the cells' lowest transitions. The index is at 633 nm, from ε∞ in a finite field, with that spectrum's dispersion.", "check_against_measurements": {"summary": "Against measurements on dense films and bulk glasses of oxides and oxynitrides, this method's mean error, and its root-mean-square error in a change, were: density 1% low and 5% (45 cases); Young's modulus 18% low and 21% (29 cases); index 1% high and 3% (34 cases); dielectric constant κ 3% low and 37% (76 cases); Tauc gap 13% low and 23% (31 cases, and 1 with no value). Over amorphous materials of all sorts, they were 1% high and 2% for 50 bond lengths, and 1% high and 13% for 53 coordination numbers. No formation energy or thermal conductivity was compared.", "properties": {"density": {"bar": "met", "least_change_taken_as_resolved": "12%"}, "Young's modulus": {"bar": "missed, with an error in a change of 21% (23% among films), against a bar of 11% and 64% for predicting no change", "least_change_taken_as_resolved": "26%"}, "refractive index": {"bar": "missed, with an error in a change of 4.1% among films, against a bar of 3.5% and 19% for predicting no change", "least_change_taken_as_resolved": "7%"}, "dielectric constant κ": {"bar": "missed, with an error in a change of 37% (45% among films), against a bar of 15% and 90% for predicting no change", "least_change_taken_as_resolved": "57%"}, "Tauc gap": {"bar": "missed, with an error in a change of 23%, against a bar of 9% and 39% for predicting no change", "least_change_taken_as_resolved": "26%"}, "mean bond length": {"bar": "missed, with an error in a change of 2.7% among films, against a bar of 2% and 22% for predicting no change", "least_change_taken_as_resolved": "4%"}, "mean coordination number": {"bar": "missed, with an error in a change of 13% (15% among films), against a bar of 10% and 69% for predicting no change", "least_change_taken_as_resolved": "17%"}}}, "atoms_in_the_cell": {"Hf": 24, "O": 68, "Si": 10}, "density_g_per_cm3": 6.916, "youngs_modulus_gpa": 112.037, "mean_coordination": 5.353, "mean_bond_length_angstrom": 1.986, "formation_energy_ev_per_atom": -3.47, "static_dielectric_constant": 11.948, "refractive_index": 1.874, "tauc_gap_ev": 5.869, "bulk_modulus_gpa": 84.797, "shear_modulus_gpa": 43.772, "electronic_dielectric_constant": 3.425, "hse06_gap_between_levels_at_gamma_ev": 5.452, "failures": [], "structure_from_the_learned_potential": {"cubic_cell_side_angstrom": 11.082, "positions_angstrom": {"Hf": [[5.069, 9.948, 8.717], [7.59, 2.438, 6.336], [1.689, 8.259, 7.937], [1.272, 3.792, 3.215], [8.281, 10.118, 7.87], [0.885, 6.665, 1.354], [9.948, 3.746, 1.072], [4.283, 5.179, 3.036], [4.291, 2.344, 4.831], [9.44, 7.218, 6.798], [0.852, 0.268, 8.612], [5.734, 10.838, 2.583], [4.277, 7.308, 10.69], [4.134, 7.743, 5.914], [10.895, 5.147, 9.088], [10.462, 8.882, 10.259], [6.8, 9.556, 5.139], [10.501, 0.435, 1.12], [1.382, 6.96, 4.811], [6.466, 5.687, 5.542], [2.191, 2.166, 11.026], [9.823, 4.613, 5.051], [3.447, 5.311, 8.198], [2.42, 9.73, 0.651]], "O": [[10.088, 5.249, 7.187], [1.499, 10.117, 7.296], [6.57, 0.219, 0.86], [9.026, 10.342, 0.194], [4.74, 1.229, 3.276], [9.852, 7.353, 0.42], [4.678, 9.818, 4.886], [1.573, 4.577, 8.661], [2.914, 7.007, 9.262], [8.896, 6.412, 5.088], [10.274, 4.213, 3.068], [4.118, 9.371, 10.526], [3.191, 1.835, 6.429], [0.161, 5.164, 0.099], [3.225, 3.47, 3.446], [4.711, 5.357, 10.06], [4.599, 0.732, 8.489], [8.129, 1.417, 10.0], [5.145, 4.27, 4.749], [7.469, 6.348, 7.457], [0.777, 5.024, 4.888], [11.021, 1.659, 7.548], [0.965, 2.255, 4.397], [9.378, 3.735, 10.006], [8.567, 5.137, 1.29], [7.879, 6.196, 10.104], [2.173, 5.388, 2.179], [9.271, 1.922, 1.377], [6.109, 7.701, 5.512], [6.38, 10.068, 7.096], [8.561, 9.043, 6.161], [0.405, 0.196, 2.78], [4.196, 3.452, 8.157], [2.436, 8.757, 4.889], [5.902, 1.776, 5.842], [9.61, 2.593, 5.533], [7.769, 4.163, 5.368], [2.44, 0.196, 4.409], [7.38, 7.471, 1.266], [4.861, 5.964, 6.835], [2.331, 1.689, 8.982], [0.416, 0.987, 10.583], [2.834, 0.562, 0.707], [3.924, 3.028, 10.889], [3.802, 8.874, 7.584], [1.371, 9.44, 9.745], [7.153, 11.058, 3.919], [5.248, 4.469, 1.449], [8.714, 0.694, 6.75], [8.555, 8.198, 8.71], [2.438, 7.658, 0.661], [3.439, 6.559, 4.333], [5.889, 7.794, 9.298], [0.358, 9.504, 0.867], [7.587, 3.162, 8.12], [3.548, 9.763, 2.503], [0.219, 7.788, 6.32], [4.827, 7.089, 1.592], [7.023, 10.295, 9.555], [6.308, 8.834, 3.09], [10.882, 0.168, 5.299], [0.875, 2.876, 1.386], [0.427, 7.315, 3.124], [6.235, 6.161, 3.468], [2.461, 6.703, 6.771], [10.108, 10.272, 8.771], [11.075, 7.245, 8.98], [6.632, 3.503, 10.521]], "Si": [[3.244, 9.92, 4.107], [6.221, 7.384, 2.39], [8.439, 6.517, 0.533], [3.646, 1.954, 7.968], [10.206, 1.268, 6.251], [7.664, 0.079, 10.794], [7.919, 3.006, 9.679], [0.908, 0.677, 4.213], [5.171, 4.043, 10.997], [7.295, 7.088, 8.886]]}}, "structure_relaxed_by_dft": {"cubic_cell_side_angstrom": 11.072, "positions_angstrom": {"Hf": [[5.061, 9.935, 8.707], [7.58, 2.422, 6.297], [1.696, 8.259, 7.929], [1.277, 3.802, 3.215], [8.266, 10.12, 7.875], [0.865, 6.681, 1.352], [9.942, 3.729, 1.084], [4.276, 5.18, 3.031], [4.269, 2.345, 4.835], [9.437, 7.224, 6.791], [0.847, 0.269, 8.616], [5.728, 10.838, 2.579], [4.266, 7.302, 10.681], [4.14, 7.738, 5.908], [10.877, 5.138, 9.087], [10.44, 8.867, 10.234], [6.81, 9.545, 5.135], [10.493, 0.403, 1.135], [1.386, 6.954, 4.808], [6.461, 5.68, 5.535], [2.188, 2.163, 11.022], [9.814, 4.609, 5.059], [3.447, 5.313, 8.191], [2.417, 9.721, 0.649]], "O": [[10.085, 5.246, 7.177], [1.508, 10.119, 7.285], [6.572, 0.238, 0.864], [9.015, 10.325, 0.185], [4.733, 1.226, 3.284], [9.834, 7.35, 0.429], [4.687, 9.801, 4.89], [1.573, 4.58, 8.669], [2.912, 7.01, 9.25], [8.899, 6.41, 5.083], [10.27, 4.217, 3.063], [4.11, 9.361, 10.512], [3.162, 1.842, 6.434], [0.15, 5.161, 0.105], [3.228, 3.467, 3.426], [4.71, 5.36, 10.045], [4.588, 0.731, 8.485], [8.122, 1.406, 9.966], [5.137, 4.265, 4.748], [7.468, 6.348, 7.443], [0.781, 5.019, 4.886], [11.0, 1.655, 7.546], [0.976, 2.259, 4.395], [9.368, 3.721, 9.996], [8.559, 5.123, 1.297], [7.882, 6.178, 10.087], [2.166, 5.402, 2.183], [9.265, 1.9, 1.365], [6.115, 7.692, 5.502], [6.368, 10.043, 7.092], [8.562, 9.038, 6.169], [0.443, 0.181, 2.782], [4.195, 3.456, 8.148], [2.442, 8.745, 4.891], [5.876, 1.763, 5.838], [9.606, 2.586, 5.504], [7.766, 4.157, 5.355], [2.459, 0.203, 4.431], [7.346, 7.455, 1.245], [4.864, 5.965, 6.836], [2.325, 1.692, 8.988], [0.414, 0.978, 10.591], [2.848, 0.559, 0.705], [3.915, 3.035, 10.873], [3.793, 8.861, 7.579], [1.363, 9.44, 9.729], [7.159, 11.051, 3.914], [5.25, 4.472, 1.442], [8.699, 0.69, 6.734], [8.549, 8.198, 8.712], [2.43, 7.65, 0.652], [3.435, 6.544, 4.34], [5.884, 7.788, 9.288], [0.352, 9.478, 0.863], [7.592, 3.149, 8.084], [3.543, 9.751, 2.508], [0.23, 7.782, 6.319], [4.795, 7.087, 1.603], [7.004, 10.278, 9.554], [6.296, 8.834, 3.082], [10.878, 0.162, 5.296], [0.875, 2.885, 1.384], [0.419, 7.322, 3.127], [6.229, 6.16, 3.463], [2.462, 6.691, 6.763], [10.095, 10.269, 8.762], [11.056, 7.232, 8.972], [6.625, 3.494, 10.493]], "Si": [[3.252, 9.912, 4.115], [6.199, 7.382, 2.385], [8.426, 6.5, 0.534], [3.635, 1.957, 7.969], [10.194, 1.267, 6.238], [7.655, 0.082, 10.782], [7.911, 2.997, 9.649], [0.926, 0.676, 4.222], [5.171, 4.042, 10.978], [7.291, 7.081, 8.878]]}}, "run_times": ["melt and quench on the learned potential PET-MAD-S 1.6 (with VASP's single points, to correct its pressure), 3 runs (102 atoms): 4,100 to 6,893 s each on 4 vCPUs (AMD EPYC, Intel Xeon).", "r²SCAN+rVV10 relaxation in VASP, 6 runs (99 to 102 atoms): 292 to 1,694 s each on 16 vCPUs (AMD EPYC, Intel Xeon).", "r²SCAN response to a field in VASP, 4 runs (99 to 102 atoms): 719 to 2,144 s each on 16 vCPUs (AMD EPYC, Intel Xeon).", "r²SCAN+rVV10 force constants in VASP, 4 runs (99 to 102 atoms): 513 to 877 s each on 16 vCPUs (AMD EPYC, Intel Xeon).", "r²SCAN+rVV10 elastic constants in VASP, 6 runs (99 to 102 atoms): 1,227 to 1,887 s each on 16 vCPUs (AMD EPYC).", "HSE06 levels in VASP, 4 runs (99 to 102 atoms): 152 to 370 s each on 16 vCPUs (AMD EPYC, Intel Xeon).", "r²SCAN optical spectrum in VASP, 4 runs (99 to 102 atoms): 516 to 680 s each on 16 vCPUs (AMD EPYC, Intel Xeon).", "melt and quench on the learned potential PET-MAD-S 1.6, 3 runs (99 to 102 atoms): 7,546 to 7,754 s each on 4 vCPUs (AMD EPYC).", "r²SCAN response to a field in VASP (again, by damped steps, as the Born charges had missed their sum rule) (102 atoms): 1,377 s on 16 vCPUs (Intel Xeon)."]}